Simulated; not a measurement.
{"material": "amorphous Zr₀.₈Ho₀.₂O₁.₉ on 4H-SiC", "family": "amorphous insulators on GaN and silicon carbide", "design": {"channel": "4H-SiC", "host": "Zr", "guest": "Ho", "share": 0.2, "nitrogen": 0}, "what": "one cell of amorphous Zr₀.₈Ho₀.₂O₁.₉", "formula": "Ho6Zr24O57", "method": "Quenched from the melt with the learned potential PET-MAD, which also gave the vibrations, and relaxed with its cell in r²SCAN (our DFT code). The gap with vibrations is from one snapshot, so its difference from the gap at rest is noisy. A gap is at Γ. It passes over one filled level for every 20 anions, and up to as many empty ones that are spread over fewer than ten atoms. The optical permittivity is from r²SCAN in VASP.", "check_against_measurements": {"summary": "Barriers for holes were compared with 18 photoemission values from three groups, mostly of simple oxides on GaN. A change of insulator within one group's values was 0.63 eV off, against 1.03 eV for predicting no change, but among the metal oxides alone it was hardly better than predicting no change. Barriers for electrons failed the same check (1.6 eV off, no better than no change), and oxynitrides, the interface's own dipole and the other properties are unchecked.", "properties": {"barrier for holes": {"bar": "missed, with an error in a change of 0.63 eV, where 0.5 was allowed and predicting no change gives 1.03", "least_change_taken_as_resolved": "0.65 eV"}}, "failed": {"barrier for electrons": "an error in a change of 1.63 eV, against a bar of 0.50 and 1.60 for predicting no change"}}, "known_limit": "Against 12 measured cases on GaN and SiC, ten of this method's conduction edges were within about 0.8 eV, as often high as low. MgO's was about 3 eV too low, and that of an oxide of Al and Ti 1.5 eV too high. So a change in the barrier for electrons between insulators was no better than predicting none. Where our DFT code holds a lanthanide's 4f shell in the core, it uses pslibrary's PAW files with an added f projector. That projector was set by agreement with VASP, so a repeat in VASP isn't wholly independent.", "caveats": ["The learned potential treated Ho as Y. DFT has Ho with its 4f shell in the core, so the edges leave out any 4f levels.", "By our own rule, a cell is partly crystallised if its cations' strongest Bragg peak is over half a perfect crystal's. Glassy ones have 0.15 to 0.4 of it, and some lie between.", "The hybrid's gaps of these glasses can miss those of real films by about 2 eV either way. Silica's is 9.9 eV against a measured 8.9 (Afanas'ev and Stesmans, 2000), and MgO's barriers on GaN are 2.3 eV for holes and 0.1 for electrons, against a measured 1.2 and 2.8 (Supardan and colleagues, 2019)."], "quench_ps": 13.8, "partly_crystallised": false, "density_g_cm3": 5.786, "optical_permittivity_zz": 4.182, "gap_ev": {"r2scan": 4.5, "hse06": 5.547, "dielectric_dependent_pbe0": 6.205, "dielectric_dependent_pbe0_with_vibrations": 5.898}, "cations": {"Ho": {"anions_around": 6.5, "median_bond_angstrom": 2.277}, "Zr": {"anions_around": 6.208, "median_bond_angstrom": 2.119}}, "largest_force_left_ev_angstrom": 0.048, "structure_from_learned_potential": {"lattice_angstrom": [[10.56, 0.0, 0.0], [0.0, 10.56, 0.0], [0.0, 0.0, 10.56]], "sites_fractional": [["Zr", 0.6087, 0.2897, 0.1427], ["O", 0.6761, 0.2932, 0.9265], ["Zr", 0.7289, 0.8999, 0.9597], ["Zr", 0.8383, 0.1931, 0.8908], ["O", 0.0003, 0.7192, 0.6442], ["Ho", 0.2457, 0.7356, 0.256], ["Zr", 0.5256, 0.0011, 0.2604], ["O", 0.4014, 0.0934, 0.4142], ["O", 0.429, 0.3107, 0.2219], ["Ho", 0.9749, 0.0521, 0.1397], ["Zr", 0.2597, 0.6134, 0.9651], ["O", 0.0761, 0.0019, 0.915], ["Zr", 0.0951, 0.4116, 0.4088], ["O", 0.1069, 0.8667, 0.1449], ["O", 0.556, 0.5731, 0.3835], ["O", 0.2842, 0.3274, 0.4384], ["O", 0.8847, 0.5237, 0.7964], ["O", 0.3443, 0.7822, 0.0482], ["O", 0.6299, 0.5283, 0.7287], ["Zr", 0.2439, 0.9573, 0.0328], ["O", 0.2154, 0.8403, 0.6851], ["Ho", 0.1586, 0.1483, 0.7965], ["O", 0.9957, 0.2752, 0.7788], ["O", 0.9458, 0.2666, 0.04], ["O", 0.2305, 0.5761, 0.7654], ["Zr", 0.0533, 0.4594, 0.7742], ["Zr", 0.727, 0.2741, 0.4324], ["O", 0.7762, 0.4586, 0.4744], ["O", 0.6379, 0.1564, 0.2921], ["O", 0.8846, 0.5608, 0.0672], ["O", 0.5759, 0.964, 0.8521], ["Zr", 0.5057, 0.133, 0.8746], ["O", 0.6944, 0.6972, 0.2245], ["O", 0.6209, 0.4895, 0.12], ["Zr", 0.5263, 0.7468, 0.4786], ["Zr", 0.0338, 0.8612, 0.7665], ["O", 0.5499, 0.1537, 0.6815], ["Zr", 0.7737, 0.5368, 0.2932], ["O", 0.766, 0.344, 0.254], ["O", 0.3823, 0.3458, 0.7233], ["O", 0.1517, 0.0814, 0.3969], ["O", 0.0441, 0.0199, 0.6476], ["O", 0.3765, 0.5764, 0.1797], ["O", 0.1253, 0.7499, 0.9104], ["O", 0.972, 0.4971, 0.2917], ["Zr", 0.5307, 0.695, 0.1218], ["Ho", 0.6545, 0.9794, 0.6377], ["O", 0.8838, 0.7963, 0.8854], ["Zr", 0.9848, 0.7316, 0.0453], ["O", 0.1658, 0.1224, 0.1169], ["O", 0.8492, 0.6956, 0.4055], ["O", 0.1399, 0.4431, 0.949], ["O", 0.3466, 0.0067, 0.1913], ["O", 0.0789, 0.4913, 0.5855], ["O", 0.44, 0.5636, 0.9209], ["O", 0.8628, 0.8581, 0.1233], ["Zr", 0.2696, 0.1771, 0.2726], ["O", 0.5451, 0.3344, 0.4628], ["O", 0.9622, 0.2727, 0.4453], ["Ho", 0.8086, 0.6133, 0.6108], ["O", 0.3944, 0.6363, 0.5828], ["O", 0.2316, 0.5669, 0.3952], ["O", 0.2744, 0.1239, 0.6365], ["Zr", 0.1894, 0.6703, 0.5818], ["O", 0.1516, 0.3387, 0.2341], ["O", 0.7827, 0.1185, 0.5338], ["O", 0.8045, 0.0288, 0.7944], ["O", 0.3269, 0.0811, 0.8997], ["Zr", 0.4435, 0.5232, 0.7348], ["Zr", 0.9742, 0.0916, 0.4852], ["O", 0.673, 0.7679, 0.6026], ["O", 0.643, 0.9142, 0.4022], ["Zr", 0.7911, 0.8424, 0.3078], ["Zr", 0.4168, 0.2359, 0.5648], ["Zr", 0.2742, 0.9642, 0.5319], ["O", 0.1957, 0.8101, 0.4435], ["Ho", 0.7105, 0.526, 0.925], ["O", 0.7963, 0.0741, 0.0328], ["O", 0.9095, 0.998, 0.3329], ["O", 0.6108, 0.8971, 0.1282], ["O", 0.4484, 0.7989, 0.301], ["Zr", 0.4059, 0.4657, 0.3382], ["O", 0.5296, 0.1368, 0.0624], ["O", 0.4487, 0.8998, 0.569], ["O", 0.1291, 0.613, 0.1183], ["Zr", 0.0279, 0.4242, 0.1111], ["O", 0.6455, 0.7185, 0.9664]]}, "structure_after_r2scan": {"lattice_angstrom": [[10.574, -0.28, -0.105], [-0.28, 10.651, -0.147], [-0.105, -0.147, 10.436]], "sites_fractional": [["Zr", 0.6107, 0.2869, 0.1396], ["O", 0.6859, 0.3017, 0.9405], ["Zr", 0.7349, 0.896, 0.9455], ["Zr", 0.833, 0.1951, 0.8892], ["O", 0.9956, 0.7121, 0.6377], ["Ho", 0.2379, 0.739, 0.2614], ["Zr", 0.524, 0.0063, 0.2633], ["O", 0.4075, 0.0981, 0.4202], ["O", 0.4344, 0.3014, 0.2223], ["Ho", 0.9722, 0.061, 0.1328], ["Zr", 0.2553, 0.6235, 0.9679], ["O", 0.0589, 0.0002, 0.9221], ["Zr", 0.1014, 0.4065, 0.4119], ["O", 0.1004, 0.8665, 0.159], ["O", 0.5045, 0.5517, 0.4183], ["O", 0.2915, 0.3257, 0.4411], ["O", 0.8816, 0.5056, 0.7933], ["O", 0.3435, 0.7897, 0.0548], ["O", 0.6308, 0.5505, 0.7371], ["Zr", 0.2293, 0.9475, 0.0385], ["O", 0.2126, 0.8484, 0.6923], ["Ho", 0.1497, 0.1389, 0.8001], ["O", 0.9972, 0.2678, 0.7738], ["O", 0.9584, 0.2588, 0.0362], ["O", 0.2267, 0.5881, 0.7704], ["Zr", 0.0522, 0.4524, 0.7714], ["Zr", 0.7481, 0.2799, 0.4271], ["O", 0.7865, 0.4879, 0.4533], ["O", 0.6414, 0.1627, 0.2926], ["O", 0.8828, 0.5435, 0.0652], ["O", 0.5644, 0.9243, 0.8517], ["Zr", 0.4961, 0.0867, 0.878], ["O", 0.6579, 0.6888, 0.288], ["O", 0.6212, 0.4943, 0.1276], ["Zr", 0.5308, 0.7424, 0.4634], ["Zr", 0.0316, 0.8526, 0.7697], ["O", 0.5424, 0.1429, 0.7013], ["Zr", 0.7889, 0.5413, 0.2643], ["O", 0.7732, 0.3456, 0.2394], ["O", 0.385, 0.3741, 0.7117], ["O", 0.1519, 0.0848, 0.4067], ["O", 0.0337, 0.0145, 0.6555], ["O", 0.3623, 0.5785, 0.1649], ["O", 0.1223, 0.7626, 0.925], ["O", 0.9825, 0.4792, 0.2902], ["Zr", 0.5251, 0.6956, 0.1222], ["Ho", 0.6536, 0.9842, 0.6197], ["O", 0.8777, 0.7814, 0.8767], ["Zr", 0.9739, 0.7298, 0.0632], ["O", 0.1675, 0.1207, 0.1211], ["O", 0.8992, 0.7101, 0.2616], ["O", 0.1445, 0.4442, 0.9462], ["O", 0.3424, 0.004, 0.1985], ["O", 0.0856, 0.4891, 0.5866], ["O", 0.4403, 0.5903, 0.927], ["O", 0.8625, 0.8783, 0.1013], ["Zr", 0.2728, 0.1719, 0.2803], ["O", 0.5888, 0.3145, 0.5066], ["O", 0.9642, 0.2686, 0.4438], ["Ho", 0.7996, 0.6098, 0.6243], ["O", 0.3901, 0.6661, 0.5976], ["O", 0.2265, 0.572, 0.3965], ["O", 0.2806, 0.1268, 0.6479], ["Zr", 0.1919, 0.6752, 0.5845], ["O", 0.1749, 0.3492, 0.2316], ["O", 0.7877, 0.1249, 0.5351], ["O", 0.7889, 0.0252, 0.7921], ["O", 0.3135, 0.0603, 0.9012], ["Zr", 0.4422, 0.5507, 0.7365], ["Zr", 0.9735, 0.0871, 0.4878], ["O", 0.6916, 0.7708, 0.5777], ["O", 0.6431, 0.9253, 0.3984], ["Zr", 0.7758, 0.8519, 0.2747], ["Zr", 0.428, 0.2469, 0.5762], ["Zr", 0.2862, 0.9671, 0.5383], ["O", 0.1963, 0.8151, 0.4481], ["Ho", 0.7131, 0.52, 0.9289], ["O", 0.7881, 0.0789, 0.0277], ["O", 0.9026, 0.0005, 0.3275], ["O", 0.624, 0.8906, 0.1424], ["O", 0.4411, 0.7976, 0.2973], ["Zr", 0.3781, 0.463, 0.3147], ["O", 0.5332, 0.1209, 0.0651], ["O", 0.457, 0.9004, 0.5628], ["O", 0.1224, 0.6158, 0.1193], ["Zr", 0.0394, 0.4215, 0.1117], ["O", 0.6643, 0.7106, 0.9917]]}, "run_times": ["r²SCAN and HSE06 on the channel's crystal in our DFT code (8 atoms): 8 s on 16 vCPUs (Intel Xeon).", "melt, quench and vibrations of the glass with PET-MAD, 6 runs (87 atoms): 1,401 to 1,498 s each on 4 vCPUs (AMD EPYC).", "r²SCAN relaxation of the glass in our DFT code, 6 runs (87 atoms): 111 to 267 s each on 16 vCPUs (AMD EPYC, Intel Xeon).", "levels of the glass in our DFT code, once with HSE06 and twice with dielectric-dependent PBE0, 6 runs (87 atoms): 180 to 390 s each on 16 vCPUs (AMD EPYC, Intel Xeon).", "melt and quench of the insulator on the channel with PET-MAD, 10 runs (267 atoms): 757 to 2,320 s each on 16 vCPUs (AMD EPYC, Intel Xeon).", "r²SCAN relaxation of the stack in our DFT code, 10 runs (363 atoms): 226 to 630 s each on 16 vCPUs (AMD EPYC, Intel Xeon)."]}